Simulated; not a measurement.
{"step": "CH3CO* → CH2CO* + H*", "face": "W(110)", "about": "Part of a network of reactions for the thermal atomic layer deposition of W on itself. The slab was cut from the crystal at rev-vdW-DF2's lattice (a = 3.172 Å), and is 6.7 Å thick, with its lowest 50% of atoms held. In rev-vdW-DF2's tests of this slab with Cl, CO and an adatom, a finer k-mesh than the energies' moved an energy of adsorption by up to 0.04 eV (2.1%), a wider cell (where the site was the same) by 0.010 eV (0.5%), and more held layers by 0.02 eV (0.8%), where the percentages are of those energies' mean size.", "method": "Plane-wave PAW DFT in our DFT code. rev-vdW-DF2 made the structures and vibrations, from starts that learned potentials proposed, and r²SCAN+rVV10, optB88-vdW and RPBE are single points on those structures. optB88-vdW is close kin to rev-vdW-DF2, so their agreement shows little, and RPBE has no dispersion, so it binds large fragments too weakly. A star marks what is adsorbed. Each fragment is alone in its cell on a clean face, where a film that grows is crowded and rough. Energies are electronic, with no zero-point energy unless they say so. The slab is W64, with its lowest 32 atoms held, in a cell of 1.14 nm² by 22.5 Å, with a dipole correction. Its k-mesh is 3×3 for structures and 3×3 for energies, which are extrapolated from a Gaussian smearing of 0.2 eV. Each energy had a search for lower electronic states. rev-vdW-DF2's also tested for a magnet, and the other methods have spin only where it found one. Wavenumbers are with the slab held still, so by the reduced mass the stretch of a bond to one of its atoms is too low, by up to about half where that atom is much the lighter. Reactants and products are each at their lowest found, and apart, from runs that aren't among those timed here. Atoms count as bonded within 1.22 times the sum of their covalent radii plus 0.1 Å, and hollows of different stacking aren't told apart.", "search": "The learned potential PET-MAD began 18 scans and 40 guesses with the bonds half made, and refined the lowest, which it also tried at 24 other places. Another learned potential climbed from 32 copies of the lowest tops. DFT tried 2 of the lowest paths, and a lower one may exist. Moves between sites and conformers are taken to be faster than the step. One calculator jumped between all these structures, which is the likely cause of any warning on its trajectory's energy.", "known_errors": ["Against 15 barriers of small molecules on Ru, Rh, Ir and NiAl, derived from measurements (three are those of functionals that match molecular beams, one of them RPBE), the mean absolute error was 0.41 eV (46% of the mean size) in rev-vdW-DF2, 0.50 (55%) in r²SCAN+rVV10, 0.35 (39%) in optB88-vdW and 0.16 (18%) in RPBE. On average rev-vdW-DF2 put the 7 from the gas 0.56 eV (77%) too low, the 5 splittings on the surface 0.29 eV (31%) too low and the 3 recombinations 0.28 eV (22%) too high. In rev-vdW-DF2, 29 differences between them of over 0.2 eV (0.87 on average) were 58% off, and 86% had the right sign. So rev-vdW-DF2 missed our pass mark (0.2 eV and 25%, with differences under 50% off and 85% right in sign). RPBE met it. Trends between faces are barely tested. No measured case had a halogen, a precursor or a large ligand, or was on Mo or a silicide.", "A random 162 steps were searched again on PET-MAD alone, about three times as hard and from another seed. In rev-vdW-DF2 its top was over 0.1 eV lower (about 14% of a typical barrier) in 24, and that much higher in 11. Only 10 of the lower ones were converged saddles that lead to the products, and those were at most 0.5 eV lower.", "As a test of the program alone, VASP made r²SCAN+rVV10 single points on the same structures for 1099 steps of smaller fragments without spin. Its barriers differed from our DFT code's by a mean 0.004 eV (0.6% of their mean size), and by at most 0.03."], "outcome": "The top is a saddle that was converged on DFT's forces, with a negative curvature along its mode. DFT relaxations from its two sides gave the structures before and after it. Those could stop at 0.05 eV/Å, so either may be a shelf and no true minimum.", "top_above_the_reactants_eV": {"rev-vdW-DF2": 0.4, "r²SCAN+rVV10": 0.39, "optB88-vdW": 0.46, "RPBE": 0.5, "range": "0.11 eV, 25% of their mean size (0.07 eV without RPBE)"}, "reaction_energy_eV": {"rev-vdW-DF2": -0.23, "r²SCAN+rVV10": -0.32, "optB88-vdW": -0.19, "RPBE": -0.14, "range": "0.18 eV, 82% of their mean size (0.13 eV without RPBE)", "signs": "agree"}, "rates": {"about": "By transition-state theory, at kT/h over the highest in free energy of the top and the two sides, with no tunnelling, diffusion or count of equivalent paths. Where two fragments meet, a constant is per site, and is to be multiplied by both coverages. The adsorbate's atoms vibrate harmonically on a rigid slab, with imaginary modes and those under 50 cm⁻¹ raised to that, which understates the entropy of what is loosely bound.", "°C": [200, 300, 400], "forward": {"rev-vdW-DF2_zero_point_change_to_the_top_eV": -0.12, "rev-vdW-DF2_prefactor_over_the_top_at_300_°C_per_s": "1.7e+12", "log10_rate_constant_per_s": {"rev-vdW-DF2": [9.3, 9.8, 10.2], "r²SCAN+rVV10": [9.4, 9.9, 10.3], "optB88-vdW": [8.6, 9.3, 9.7], "RPBE": [8.2, 8.9, 9.4], "range": [1.2, 1.0, 0.9], "range_without_RPBE": [0.8, 0.6, 0.6]}}, "backward": {"rev-vdW-DF2_zero_point_change_to_the_top_eV": -0.01, "rev-vdW-DF2_prefactor_over_the_top_at_300_°C_per_s": "8.0e+12", "log10_rate_constant_per_s": {"rev-vdW-DF2": [6.2, 7.4, 8.3], "r²SCAN+rVV10": [5.3, 6.7, 7.6], "optB88-vdW": [5.9, 7.2, 8.1], "RPBE": [6.1, 7.3, 8.2], "range": [0.9, 0.7, 0.7], "range_without_RPBE": [0.9, 0.7, 0.7]}}}, "in_rev-vdW-DF2": {"apart": {"CH3CO*": "C to 3 W; O to 2 W", "CH2CO*": "C to 1 W; C to 3 W; O to 2 W", "H*": "H to 3 W"}, "along_the_path": {"before": {"eV_against_the_top_on_the_structures_mesh": -0.4, "parting_C1–H2_Å": 1.1, "bonded": "C to 3 W; O to 2 W"}, "top": {"eV_against_the_top_on_the_structures_mesh": 0.0, "parting_C1–H2_Å": 1.54, "bonded": "C to 1 W; H to 1 W; C to 3 W; O to 2 W"}, "after": {"eV_against_the_top_on_the_structures_mesh": -0.63, "parting_C1–H2_Å": 2.63, "bonded": "C to 1 W; H to 3 W; C to 3 W; O to 2 W"}}, "at_the_top": {"bonds_to_the_slab_Å": {"C1–W(s)": [2.4], "H2–W(s)": [1.83], "C5–W(s)": [2.11, 2.31, 2.56], "O6–W(s)": [2.06, 2.24]}, "own_bonds_Å": {"C1–H3": 1.09, "C1–H4": 1.1, "C1–C5": 1.45, "C5–O6": 1.45}, "bader_charge_e": -1.34, "bader_charges_e": {"C1": -0.12, "H2": -0.15, "H3": 0.06, "H4": 0.06, "C5": -0.15, "O6": -1.04}, "work_function_eV": {"clean": 5.02, "with_it": 4.71}, "d_band_centre_of_the_bonded_atoms_when_clean_eV": 0.0, "largest_move_of_a_slab_atom_Å": 0.12, "wavenumbers_cm-1": "977i 189 226 272 365 422 462 490 556 750 897 1055 1074 1168 1390 1694 2986 3082", "structure_Å": "C1 0.00 0.00 2.42; H2 1.37 -0.26 1.76; H3 -0.12 -0.97 2.90; H4 0.42 0.77 3.08; C5 -1.07 0.43 1.55; O6 -1.49 1.82 1.62; W(s) 0.57 -0.31 0.11; W(s) -2.22 -0.46 0.02; W(s) -0.27 2.33 0.03; W(s) -3.06 2.25 0.09"}}, "run_times": ["a search for a fragment's poses with the learned potential PET-MAD (70 atoms): 267 s on 16 vCPUs (AMD EPYC).", "a search for a step's saddles with the learned potential PET-MAD (70 atoms): 375 s on 16 vCPUs (Intel Xeon).", "rev-vdW-DF2 search for a saddle and its ends in our DFT code, with the learned potential PET-MAD choosing the steps (70 atoms): 1,292 s on 16 vCPUs (Intel Xeon).", "rev-vdW-DF2 relaxation of a slab in our DFT code (64 atoms): 78 s on 16 vCPUs (Intel Xeon).", "rev-vdW-DF2 single point on a slab in our DFT code, with a search for lower electronic states, 3 runs (64 to 70 atoms): 35 to 337 s each on 16 vCPUs (AMD EPYC, Intel Xeon).", "r²SCAN+rVV10 single point on a slab in our DFT code, with a search for lower electronic states, 2 runs (64 to 70 atoms): 196 to 359 s each on 16 vCPUs (Intel Xeon).", "optB88-vdW single point on a slab in our DFT code, with a search for lower electronic states, 2 runs (64 to 70 atoms): 75 to 76 s each on 16 vCPUs (AMD EPYC, Intel Xeon).", "RPBE single point on a slab in our DFT code, with a search for lower electronic states, 2 runs (64 to 70 atoms): 36 to 53 s each on 16 vCPUs (AMD EPYC, Intel Xeon).", "searches for saddles and their ends with a learned potential, and not DFT (70 atoms): 14 s on one shared H100.", "rev-vdW-DF2 force constants of an adsorbate by finite differences in our DFT code (70 atoms): 2,069 s on 16 vCPUs (Intel Xeon)."]}